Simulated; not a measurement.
{"formula": "VNi4Pt", "space_group": "P2_1/m", "property": "orbital make-up of the electronic states", "method": {"name": "r²SCAN, with Löwdin's projections of the states", "program": "our DFT code", "known_error": "In our tests on 61 crystals, our DFT code and VASP agreed within 0.05 eV on a centre and 1 point on a share nine times in ten, but another choice of orbitals often changes a share by 10 to 60% of itself, and typically moves a centre by 0.1 eV, or by 0.3 for an early metal's d and 0.7 for a metal's p."}, "notes": ["Our DFT code projects the states on free atoms' orbitals, made orthogonal by Löwdin's method, and our own script averages over energy, so counts and shares are approximate.", "A shell's centre is the mean energy of the middle 80% of its filled states, over all its element's atoms, and its marks are the means around their 10% and 90% points. Its count includes its share of the bonds, so a formally empty shell has one too.", "Energies are from the Fermi level, and states are counted down to −12 eV, or −17 for V 3d. A shell may have gaps between its marks, so its centre is a mean and needn't be a level. Weight in a distant band can pull a mark far out, and the centre too.", "Densities of states are of both spins, and are converged to about 5%, except beside narrow peaks and in dips. Those at the Fermi level are averaged over about 0.1 eV, so beside a steep edge they take in its tail.", "The rest of the states lies in shells that aren't named, such as most elements' outer s, or in no orbital, as between the atoms. Most metals' empty p shells aren't projected on, so their neighbours' counts and shares take in part of that weight.", "These states are calculated without spin–orbit coupling, which would split Pt 5d.", "The remaining notes are on the crystal's structure and ground state.", "r²SCAN can give a metal moments that are too large, or that the real one lacks, and can choose the wrong order."], "values": {"filled_shells": {"V 3d": {"electrons_per_atom": 3.9, "centre_eV": -2.5, "lower_mark_eV": -5.1, "upper_mark_eV": -0.4}, "Ni 3d": {"electrons_per_atom": 8.8, "centre_eV": -2.04, "lower_mark_eV": -4.1, "upper_mark_eV": -0.6}, "Pt 5d": {"electrons_per_atom": 9.0, "centre_eV": -4.22, "lower_mark_eV": -5.7, "upper_mark_eV": -1.1}}, "states_at_the_fermi_level_per_eV_per_atom": 0.92, "mean_states_per_eV_per_atom_in_ranges_from_the_fermi_level": {"−1.5 to 0 eV": 1.7, "−0.3 to 0 eV": 1.23, "0 to 0.3 eV": 0.82, "0 to 1.5 eV": 0.97}, "shares_at_the_fermi_level_percent": {"Ni 3d": 64, "V 3d": 17, "Pt 5d": 9, "the rest": 10}, "states_at_the_fermi_level_per_eV_per_atom_of_its_element": {"V 3d": 0.96, "Ni 3d": 0.88, "Pt 5d": 0.5}}, "structure": {"cell": {"a": 5.735, "b": 3.545, "c": 7.254, "beta": 108.67}, "sites": [["V", "2e", 0.1752, 0.25, 0.2976], ["Ni", "2e", 0.4861, 0.25, 0.1265], ["Ni", "2e", 0.4994, 0.25, 0.6235], ["Ni", "2e", 0.8257, 0.25, 0.4651], ["Ni", "2e", 0.8333, 0.25, 0.9512], ["Pt", "2e", 0.1675, 0.25, 0.7906]], "relaxed_in": "r²SCAN", "starting_structure": "a calculated one from the Alexandria database"}, "ground_state": {"method": "r²SCAN", "program": "our DFT code", "energy_above_hull_meV_per_atom": 54, "magnetic_order": "ferromagnetic"}, "notes_on_the_results": {"notes": ["Within 1.5 eV of the Fermi level the density of states, per eV and atom and averaged over about 0.1 eV, is highest (2.25) at the lower end of that range. Within 1.5 eV of the Fermi level it is lowest (0.66) at +0.75 eV."]}, "run_times": {"this_property": ["Our DFT code, r²SCAN single point with density of states (12 atoms, 350 k-points, 2,280-point k-mesh for the density of states, spin-polarised): 3.4 min on 16 vCPUs (AMD EPYC)."]}}